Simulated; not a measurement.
{"formula": "ScTiZnGa", "space_group": "F-43m", "property": "orbital make-up of the electronic states", "method": {"name": "r²SCAN, with Löwdin's projections of the states", "program": "our DFT code", "known_error": "In our tests on 61 crystals, our DFT code and VASP agreed within 0.05 eV on a centre and 1 point on a share nine times in ten, but another choice of orbitals often changes a share by 10 to 60% of itself, and typically moves a centre by 0.1 eV, or by 0.3 for an early metal's d and 0.7 for a metal's p."}, "notes": ["Our DFT code projects the states on free atoms' orbitals, made orthogonal by Löwdin's method, and our own script averages over energy, so counts and shares are approximate.", "A shell's centre is the mean energy of the middle 80% of its filled states, over all its element's atoms, and its marks are the means around their 10% and 90% points. Its count includes its share of the bonds, so a formally empty shell has one too.", "In our tests against measurement (in arXiv:1505.05245 and arXiv:2007.11150), r²SCAN put the d states of Zn and Cd 1.6 to 3.2 eV too high.", "Energies are from the Fermi level, and states are counted down to −17 eV. A shell may have gaps between its marks, so its centre is a mean and needn't be a level. Weight in a distant band can pull a mark far out, and the centre too.", "Densities of states are of both spins, and are converged to about 5%, except beside narrow peaks and in dips. Those at the Fermi level are averaged over about 0.1 eV, so beside a steep edge they take in its tail.", "The rest of the states lies in shells that aren't named, such as most elements' outer s, or in no orbital, as between the atoms. Most metals' empty p shells aren't projected on, so their neighbours' counts and shares take in part of that weight.", "The d shell of Sc is wide enough to take in part of the neighbours' states, so its weight in the filled states and at the Fermi level can be too high.", "The remaining notes are on the crystal's structure and ground state.", "r²SCAN can give a metal moments that are too large, or that the real one lacks, and can choose the wrong order."], "caution": "The crystal's structure or ground state is in some doubt; see the notes after the results.", "structure": {"cell": {"a": 6.484}, "sites": [["Sc", "4a", 0, 0, 0], ["Ti", "4b", 0.5, 0.5, 0.5], ["Zn", "4c", 0.25, 0.25, 0.25], ["Ga", "4d", 0.75, 0.75, 0.75]], "relaxed_in": "r²SCAN", "starting_structure": "a calculated one from the Open Quantum Materials Database"}, "values": {"filled_shells": {"Sc 3d": {"electrons_per_atom": 2.1, "centre_eV": -2.06, "lower_mark_eV": -5.7, "upper_mark_eV": -0.5}, "Ti 3d": {"electrons_per_atom": 3.0, "centre_eV": -1.57, "lower_mark_eV": -4.4, "upper_mark_eV": -0.4}, "Zn 3d": {"electrons_per_atom": 9.9, "centre_eV": -7.67, "lower_mark_eV": -7.8, "upper_mark_eV": -7.5}, "Ga 4s": {"electrons_per_atom": 1.3, "centre_eV": -6.98, "lower_mark_eV": -8.5, "upper_mark_eV": -4.4}, "Ga 4p": {"electrons_per_atom": 2.9, "centre_eV": -2.75, "lower_mark_eV": -5.8, "upper_mark_eV": -1.2}}, "states_at_the_fermi_level_per_eV_per_atom": 0.39, "mean_states_per_eV_per_atom_in_ranges_from_the_fermi_level": {"−1.5 to 0 eV": 0.57, "−0.3 to 0 eV": 0.3, "0 to 0.3 eV": 0.63, "0 to 1.5 eV": 0.93}, "shares_at_the_fermi_level_percent": {"Ti 3d": 53, "Sc 3d": 28, "Ga 4p": 5, "Ga 4s": 1, "the rest": 13}, "states_at_the_fermi_level_per_eV_per_atom_of_its_element": {"Sc 3d": 0.43, "Ti 3d": 0.81, "Zn 3d": 0.005, "Ga 4s": 0.022, "Ga 4p": 0.084}}, "ground_state": {"method": "r²SCAN", "program": "our DFT code", "energy_above_hull_meV_per_atom": 79, "magnetic_order": "antiferromagnetic"}, "notes_on_the_results": {"notes": ["Within 1.5 eV of the Fermi level the density of states, per eV and atom and averaged over about 0.1 eV, is highest (1.25) at +1.00 eV. Within 1.5 eV of the Fermi level it is lowest (0.26) at −0.15 eV.", "The remaining notes are on the crystal's structure and ground state.", "In its magnetic order, a distortion strains the crystal by up to 2.8%, which is averaged out in the structure that is given."]}, "run_times": {"this_property": ["Our DFT code, r²SCAN single point with density of states (16 atoms, 6×6×6 k-mesh, 12×12×12 k-mesh for the density of states, spin-polarised): 83 s on 16 vCPUs (AMD EPYC)."]}}